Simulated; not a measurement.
{"formula": "Ca3GaAs3", "space_group": "P6_3/m", "property": "spin–orbit splittings at the band edges", "method": {"name": "r²SCAN with spin–orbit coupling", "program": "dft", "known_error": "In our tests on 11 semiconductors with no atom heavier than tellurium, r²SCAN's split-off energies were typically 5% under the measured ones (in Carrier and Wei, arXiv:cond-mat/0403409), while its gaps are usually too narrow, and its spin splittings have had only one test against measurement (Sakano et al., arXiv:1205.3005)."}, "notes": ["The bands, and so the gap, were made self-consistent with spin–orbit coupling, with no atom moved.", "The crystal has an inversion, which with time reversal keeps every level twofold, so no band's spins are split.", "Coordinates of k are in the reciprocal axes of the conventional cell.", "The remaining notes are on the crystal's structure and ground state.", "The gap in r²SCAN+rVV10 is typically 20 to 30% too narrow, by our tests."], "caution": "The crystal's structure or ground state is in some doubt; see the notes after the results.", "values": {"r²SCAN_gap_without_the_coupling_eV": 1.42, "r²SCAN_gap_with_the_coupling_eV": 1.41, "valence_top_at": "near k = (0.23, 0.23, 0)", "conduction_bottom_at": "near k = (0.5, 0, 0.46)", "valence_spin_splitting_meV": 0, "valence_spin_splitting_coefficient_α_eV_Å": 0, "conduction_spin_splitting_meV": 0, "conduction_spin_splitting_coefficient_α_eV_Å": 0}, "structure": {"cell": {"a": 8.603, "c": 6.023}, "sites": [["Ca", "6h", 0.3572, 0.0594, 0.25], ["Ga", "2c", "1/3", "2/3", 0.25], ["As", "6h", 0.068, 0.6904, 0.25]], "relaxed_in": "r²SCAN+rVV10", "starting_structure": "a calculated one from the Alexandria database"}, "ground_state": {"method": "r²SCAN+rVV10", "program": "dft", "energy_above_hull_meV_per_atom": 87, "magnetic_order": "none"}, "notes_on_the_results": {"notes": ["Without the coupling, neither edge is a threefold level that lies clear of the other bands, so no split-off energy is given.", "The remaining notes are on the crystal's structure and ground state.", "The crystal lies 87 meV per atom above another structure of this formula, one from the Materials Project in space group Pnma."]}, "run_times": {"this_property": ["r²SCAN single point, 2 runs (14 atoms): 13 s (36 k-points) and 13 s (150 k-points) on 4 vCPUs (Intel Xeon).", "r²SCAN single point with band energies, 3 runs (14 atoms, 36 k-points): from 10 s (bands at 89 k-points) to 16 s (bands at 84 k-points) on 16 vCPUs, summing to 42 s.", "r²SCAN+SOC single point with band energies (14 atoms, 36 k-points, with a search for the band edges over many further k-points): 17 s on 16 vCPUs (Intel Xeon).", "Together these used 17 vCPU-minutes."]}}